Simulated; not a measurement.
{"formula": "Bi3AsS6", "space_group": "Cmc2_1", "property": "effective masses", "method": {"name": "r²SCAN+rVV10 without spin–orbit coupling or phonons, as the bare bands' conductivity masses, averaged over each edge's carriers at 300 K", "program": "The DFT code and BoltzTraP2 26.3.1", "known_error": "Without spin–orbit coupling, masses in compounds of Tl, Pb, Bi, Po or At can be far off, and in our tests on two lead chalcogenides were about four times the measured ones or more."}, "notes": ["A carrier's mass is the harmonic mean over directions.", "The distance to the next band is the least at one k-point, among the states within 0.1 eV of the edge.", "Spin–orbit coupling on its heavy atoms can change the masses markedly.", "Coordinates of k are in the reciprocal axes of the conventional cell.", "The remaining notes are on the crystal's structure and ground state.", "Without spin–orbit coupling, the gap in r²SCAN+rVV10 of a compound of Pb, Bi or Po can be far wider than the real one, as it is in PbTe and Bi₂Te₃.", "With spin–orbit coupling a gap in r²SCAN+rVV10 is usually too narrow, so it needn't be nearer the real one than the gap without."], "values": {"electron_mass_mₑ": 0.76, "electron_masses_by_direction_mₑ": {"along c": 0.55, "along a": 0.67, "along b": 1.6}, "electron_density_of_states_mass_mₑ": 2.5, "effective_density_of_conduction_states_at_300_K_per_cm3": 1e+20, "conduction_bottom_at": "near k = (0.7, 0, 0.42)", "distance_to_the_next_conduction_band_eV": 0.0, "hole_mass_mₑ": 1.4, "hole_masses_by_direction_mₑ": {"along b": 0.82, "along c": 1.8, "along a": 3.2}, "hole_density_of_states_mass_mₑ": 5.1, "effective_density_of_valence_states_at_300_K_per_cm3": 2.8e+20, "valence_top_at": "near k = (0.5, 0.5, 0.17)", "distance_to_the_next_valence_band_eV": 0.08}, "structure": {"cell": {"a": 10.864, "b": 13.618, "c": 6.904}, "sites": [["Bi", "4a", 0, 0.1069, 0], ["Bi", "8b", 0.192, 0.3888, 0.025], ["As", "4a", 0, 0.3324, 0.5966], ["S", "4a", 0, 0.2688, 0.2079], ["S", "4a", 0, 0.4721, 0.8176], ["S", "8b", 0.1556, 0.2451, 0.7356], ["S", "8b", 0.169, 0.0266, 0.2393]], "relaxed_in": "r²SCAN+rVV10", "starting_structure": "a calculated one from the Alexandria database"}, "ground_state": {"method": "r²SCAN+rVV10", "program": "dft", "energy_above_hull_meV_per_atom": 89, "magnetic_order": "none"}, "run_times": {"this_property": ["r²SCAN+rVV10 single point with band energies, 6 runs (20 atoms, 24 k-points): from 17 s (bands at 26 k-points) to 95 s (bands at 320 k-points) on 16 vCPUs, summing to 6.2 min.", "r²SCAN+rVV10 single point with band energies (20 atoms, 24 k-points, bands at 2 k-points): 30 s on 4 vCPUs (AMD EPYC).", "BoltzTraP2, band interpolation and Boltzmann transport (20 atoms, 10 bands, 650 irreducible k-points): 15 s on 4 vCPUs (AMD EPYC).", "Together these used 1.7 vCPU-hours."]}}